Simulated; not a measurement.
{"step": "CH3CH2CH2CH* → CH3CH2CH2C* + H*", "face": "Ru(10-15)", "about": "Part of a network of reactions for the thermal atomic layer deposition of Ru on itself. The slab was cut from the crystal at rev-vdW-DF2's lattice (a = 2.711, c = 4.276 Å), and is 7.2 Å thick, with its lowest 50% of atoms held. It has narrow (0001) terraces, between steps of both close-packed sorts. In rev-vdW-DF2's tests of this slab with Cl, CO and an adatom, a finer k-mesh than the energies' moved an energy of adsorption by up to 0.01 eV (0.6%), a wider cell (where the site was the same) by 0.01 eV (0.6%), and more held layers by 0.13 eV (7.0%), where the percentages are of those energies' mean size.", "method": "Plane-wave PAW DFT in our DFT code. rev-vdW-DF2 made the structures and vibrations, from starts that learned potentials proposed, and r²SCAN+rVV10, optB88-vdW and RPBE are single points on those structures. optB88-vdW is close kin to rev-vdW-DF2, so their agreement shows little, and RPBE has no dispersion, so it binds large fragments too weakly. A star marks what is adsorbed. Each fragment is alone in its cell on a clean face, where a film that grows is crowded and rough. Energies are electronic, with no zero-point energy unless they say so. The slab is Ru80, with its lowest 40 atoms held, in a cell of 1.35 nm² by 25 Å, with a dipole correction. Its k-mesh is 2×2 shifted for structures and 3×3 for energies, which are extrapolated from a Gaussian smearing of 0.2 eV. Each energy had a search for lower electronic states. rev-vdW-DF2's also tested for a magnet, and the other methods have spin only where it found one. Wavenumbers are with the slab held still, so by the reduced mass the stretch of a bond to one of its atoms is too low, by up to about half where that atom is much the lighter. Reactants and products are each at their lowest found, and apart, from runs that aren't among those timed here. Atoms count as bonded within 1.22 times the sum of their covalent radii plus 0.1 Å, and hollows of different stacking aren't told apart.", "search": "The learned potential PET-MAD began 18 scans and 40 guesses with the bonds half made, and refined the lowest, which it also tried at 24 other places. Another learned potential climbed from 32 copies of the lowest tops. DFT tried 4 of the lowest paths, and a lower one may exist. Moves between sites and conformers are taken to be faster than the step. One calculator jumped between all these structures, which is the likely cause of any warning on its trajectory's energy.", "known_errors": ["Against 15 barriers of small molecules on Ru, Rh, Ir and NiAl, derived from measurements (three are those of functionals that match molecular beams, one of them RPBE), the mean absolute error was 0.41 eV (46% of the mean size) in rev-vdW-DF2, 0.50 (55%) in r²SCAN+rVV10, 0.35 (39%) in optB88-vdW and 0.16 (18%) in RPBE. On average rev-vdW-DF2 put the 7 from the gas 0.56 eV (77%) too low, the 5 splittings on the surface 0.29 eV (31%) too low and the 3 recombinations 0.28 eV (22%) too high. In rev-vdW-DF2, 29 differences between them of over 0.2 eV (0.87 on average) were 58% off, and 86% had the right sign. So rev-vdW-DF2 missed our pass mark (0.2 eV and 25%, with differences under 50% off and 85% right in sign). RPBE met it. Trends between faces are barely tested. No measured case had a halogen, a precursor or a large ligand, or was on Mo or a silicide.", "A random 162 steps were searched again on PET-MAD alone, about three times as hard and from another seed. In rev-vdW-DF2 its top was over 0.1 eV lower (about 14% of a typical barrier) in 24, and that much higher in 11. Only 10 of the lower ones were converged saddles that lead to the products, and those were at most 0.5 eV lower.", "As a test of the program alone, VASP made r²SCAN+rVV10 single points on the same structures for 1099 steps of smaller fragments without spin. Its barriers differed from our DFT code's by a mean 0.004 eV (0.6% of their mean size), and by at most 0.03."], "outcome": "The top is a saddle that was converged on DFT's forces, with a negative curvature along its mode. DFT relaxations from its two sides gave the structures before and after it. Those could stop at 0.05 eV/Å, so either may be a shelf and no true minimum.", "top_above_the_reactants_eV": {"rev-vdW-DF2": 0.08, "r²SCAN+rVV10": 0.09, "optB88-vdW": 0.16, "RPBE": 0.07, "range": "0.09 eV, of values near zero (0.08 eV without RPBE)"}, "reaction_energy_eV": {"rev-vdW-DF2": -0.71, "r²SCAN+rVV10": -0.81, "optB88-vdW": -0.61, "RPBE": -0.45, "range": "0.36 eV, 56% of their mean size (0.20 eV without RPBE)", "signs": "agree"}, "rates": {"about": "By transition-state theory, at kT/h over the highest in free energy of the top and the two sides, with no tunnelling, diffusion or count of equivalent paths. Where two fragments meet, a constant is per site, and is to be multiplied by both coverages. The adsorbate's atoms vibrate harmonically on a rigid slab, with imaginary modes and those under 50 cm⁻¹ raised to that, which understates the entropy of what is loosely bound.", "°C": [200, 300, 400], "forward": {"rev-vdW-DF2_zero_point_change_to_the_top_eV": -0.08, "rev-vdW-DF2_prefactor_over_the_top_at_300_°C_per_s": "9.2e+12", "log10_rate_constant_per_s": {"rev-vdW-DF2": [12.8, 12.9, 13.0], "r²SCAN+rVV10": [12.7, 12.8, 12.9], "optB88-vdW": [12.0, 12.2, 12.4], "RPBE": [13.0, 13.1, 13.1], "range": [1.0, 0.9, 0.7], "range_without_RPBE": [0.8, 0.7, 0.6]}}, "backward": {"rev-vdW-DF2_zero_point_change_to_the_top_eV": 0.03, "rev-vdW-DF2_prefactor_over_the_top_at_300_°C_per_s": "7.6e+12", "log10_rate_constant_per_s": {"rev-vdW-DF2": [4.1, 5.6, 6.7], "r²SCAN+rVV10": [2.9, 4.7, 5.9], "optB88-vdW": [4.3, 5.8, 6.9], "RPBE": [7.0, 8.0, 8.8], "range": [4.1, 3.3, 2.9], "range_without_RPBE": [1.4, 1.1, 1.0]}}}, "in_rev-vdW-DF2": {"apart": {"CH3CH2CH2CH*": "C to 2 Ru; C to 1 Ru; H to 1 Ru", "CH3CH2CH2C*": "C to 4 Ru; H to 1 Ru", "H*": "H to 2 Ru"}, "along_the_path": {"before": {"eV_against_the_top_on_the_structures_mesh": -0.15, "parting_C1–H2_Å": 1.2, "bonded": "C to 3 Ru; H to 1 Ru"}, "top": {"eV_against_the_top_on_the_structures_mesh": 0.0, "parting_C1–H2_Å": 1.58, "bonded": "C to 3 Ru; H to 1 Ru"}, "after": {"eV_against_the_top_on_the_structures_mesh": -0.52, "parting_C1–H2_Å": 3.12, "bonded": "C to 3 Ru; H to 3 Ru"}}, "at_the_top": {"bonds_to_the_slab_Å": {"C1–Ru(s)": [2.05, 2.05, 2.1], "H2–Ru(s)": [1.66]}, "own_bonds_Å": {"C1–C3": 1.51, "C3–C6": 1.53, "C6–C9": 1.52}, "bader_charge_e": -0.4, "bader_charges_e": {"C1": -0.46, "C3": 0.06, "C6": 0.06, "C9": 0.01}, "work_function_eV": {"clean": 4.87, "with_it": 4.4}, "d_band_centre_of_the_bonded_atoms_when_clean_eV": -1.42, "largest_move_of_a_slab_atom_Å": 0.09, "wavenumbers_cm-1": "683i 48 74 116 133 207 312 354 380 437 457 547 742 846 865 982 1028 1053 1090 1188 1216 1288 1310 1336 1392 1407 1429 1439 1892 2691 2895 2915 2936 2955 2971 3009", "structure_Å": "C1 0.00 0.00 1.14; H2 1.55 0.14 0.90; C3 0.11 0.05 2.64; H4 0.74 -0.79 3.00; H5 0.61 0.98 2.95; C6 -1.28 -0.03 3.29; H7 -1.76 -0.99 3.00; H8 -1.16 -0.06 4.38; C9 -2.18 1.13 2.90; H10 -2.46 1.10 1.81; H11 -1.71 2.10 3.10; H12 -3.15 1.11 3.42; Ru(s) 1.03 0.12 -0.68; Ru(s) -0.91 -1.45 0.02; Ru(s) -1.20 1.24 0.04"}}, "run_times": ["a search for a fragment's poses with the learned potential PET-MAD (92 atoms): 459 s on 16 vCPUs (AMD EPYC).", "a search for a step's saddles with the learned potential PET-MAD (92 atoms): 1,488 s on 16 vCPUs (Intel Xeon).", "rev-vdW-DF2 search for a saddle and its ends in our DFT code, with the learned potential PET-MAD choosing the steps, 2 runs (92 atoms): 1,166 to 1,318 s each on 16 vCPUs (AMD EPYC, Intel Xeon).", "rev-vdW-DF2 relaxation of a slab in our DFT code (80 atoms): 45 s on 16 vCPUs (AMD EPYC).", "rev-vdW-DF2 single point on a slab in our DFT code, with a search for lower electronic states, 3 runs (80 to 92 atoms): 31 to 614 s each on 16 vCPUs (AMD EPYC).", "r²SCAN+rVV10 single point on a slab in our DFT code, with a search for lower electronic states, 2 runs (80 to 92 atoms): 170 to 214 s each on 16 vCPUs (AMD EPYC).", "optB88-vdW single point on a slab in our DFT code, with a search for lower electronic states, 2 runs (80 to 92 atoms): 45 to 93 s each on 16 vCPUs (AMD EPYC).", "RPBE single point on a slab in our DFT code, with a search for lower electronic states, 2 runs (80 to 92 atoms): 39 to 179 s each on 16 vCPUs (AMD EPYC, Intel Xeon).", "searches for saddles and their ends with a learned potential, and not DFT (92 atoms): 18 s on one shared H100.", "rev-vdW-DF2 force constants of an adsorbate by finite differences in our DFT code, 2 runs (92 atoms): 919 to 1,018 s each on 16 vCPUs (AMD EPYC)."]}